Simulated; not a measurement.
{"formula": "MgB4", "space_group": "Pnma", "property": "point defect", "of": {"defect": "Al on B's site", "site": ["B", "4c", 0.0521, 0.25, 0.6478]}, "method": {"name": "r²SCAN supercell at one k-point, searched from several starting structures in PBEsol, corrected for its size, and set against HSE06's band edges", "program": "VASP 6.6.1, with our DFT code for the band edges and the permittivity, and pydefect 0.10.1 for the correction", "known_error": "This sort of defect wasn't checked systematically, but donors' levels deeper than 0.1 eV were 0.4 eV from measured ones on average, and anion vacancies' 0.6 eV; formation energies were 0.5 eV off for Schottky and Frenkel pairs, nearly all in halides, and a like calculation of neutral oxygen vacancies was 0.8 eV off."}, "notes": ["An electron that might trap itself beside it wasn't sought. Only the nearest neighbours are listed, so longer bonds may be left out."], "caution": "The crystal's structure or ground state is in some doubt; see the notes after the results.", "values": {"host_band_gap_eV": 0.67, "stable_charges": [0], "transition_levels": [], "formation_energy_with_fermi_level_at_valence_band_top_eV": {"0": 2.76}, "formation_energy_with_fermi_level_in_mid_gap_eV": 2.76, "growth_for_these_energies": {"favours_the_defect": "most", "chemical_potentials_from_elements_at_0_K_eV": {"Al": -0.22, "B": -0.16}, "in_equilibrium_with": ["solid MgAlB₄ from the Materials Project", "solid Mg₄AlB₁₀ from the Materials Project"]}}, "structure": {"cell": {"a": 5.483, "b": 4.38, "c": 7.398}, "sites": [["Mg", "4c", 0.043, 0.25, 0.1386], ["B", "4c", 0.0521, 0.25, 0.6478], ["B", "4c", 0.2214, 0.25, 0.8477], ["B", "8d", 0.1328, 0.0581, 0.4372]], "relaxed_in": "r²SCAN", "starting_structure": "a measured one from the Crystallography Open Database"}, "ground_state": {"method": "r²SCAN", "program": "our DFT code", "energy_above_hull_meV_per_atom": 0, "magnetic_order": "none"}, "notes_on_the_results": {"notes": ["Charges from +2 to −2 were calculated, in a supercell of 120 atoms whose images lie 10.2 Å apart. There, at one k-point, VASP relaxed 15 defect structures with PBEsol, and then, with r²SCAN, the best at each charge that the defect held. A relaxation stops, often at its first step in the second functional, once it is predicted to gain under 4 meV more in the first or 8 meV in the second, and that gain is counted. One that runs out of steps may have up to 50 meV left. The size correction (after Kumagai and Oba) uses a static permittivity of 11 to 37 by axis. Of three sites it is on the one that is lowest at a charge of 0, by 0.83 and 1.15 eV in PBEsol. Its other charges were started only there, and on another site its levels may differ.", "Aligned by the mean electrostatic potential, HSE06's valence-band top lies 0.21 eV below r²SCAN's, and its conduction-band bottom 0.01 eV above r²SCAN's, whose gap is 0.45 eV with the supercell's settings. Unless it is said below, a deep level stays put while those edges move, so its depth changes by that edge's shift.", "The defect is neutral at every Fermi level, with no level in the gap.", "At a charge of 0, it has 6 B at 1.90 to 2.07 Å, where B had 6 B at 1.75 to 1.82 Å.", "The remaining notes are on the crystal's structure and ground state.", "In r²SCAN, a gap as narrow as this crystal's is often half the real one, or less."]}, "run_times": {"this_property": ["Our DFT code, r²SCAN single point (20 atoms, 48 k-points): 4 s on 4 vCPUs (AMD EPYC).", "Our DFT code, HSE06 single point with band energies (20 atoms, 108 k-points, bands at 3 k-points): 43 s on 16 vCPUs (AMD EPYC).", "Our DFT code, r²SCAN single point with band energies (20 atoms, 96 k-points, bands at 4 k-points): 9 s on 4 vCPUs (Intel Xeon).", "Our DFT code, r²SCAN DFPT Γ-point phonons, permittivity and Born charges with their ground state (20 atoms, 120 k-points, 1,568-point k-mesh for the field's response in a reduced basis): 3.5 min on 16 vCPUs (AMD EPYC).", "pydefect, finite-size charge corrections, 12 runs: 2 s each on 4 vCPUs (AMD EPYC), summing to 24 s.", "Its runs, timed or not, include those on the perfect crystal, and any on an element, but not those behind its hull of competing phases."]}}